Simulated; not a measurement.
{"formula": "Rb2CeCu3F12", "space_group": "R-3m", "property": "orbital make-up of the electronic states", "method": {"name": "r²SCAN+U (U = 3 eV on Cu), with Löwdin's projections of the states", "program": "our DFT code", "known_error": "In our tests on eleven compounds of Cr to Ni, VASP's U, which acts on other orbitals than our DFT code's, gave the d states 1 to 9 points more of the valence edge, in one made the lowest empty state another band's, and moved the d states' centre up by up to 0.4 eV and the anion's p down by up to 0.6 in the five where those were compared, while another choice of orbitals often changes a share by 10 to 60% of itself."}, "notes": ["Our DFT code projects the states on free atoms' orbitals, made orthogonal by Löwdin's method, and our own script averages over energy, so counts and shares are approximate.", "A shell's centre is the mean energy of the middle 80% of its filled states, over all its element's atoms, and its marks are the means around their 10% and 90% points. Its count includes its share of the bonds, so a formally empty shell has one too.", "What a shell has below the lowest energy that is counted, as in the 2s bands of N, O and F, is left out, so its count can be short.", "Energies are from the valence-band top, and states are counted down to −12 eV, or −17 for Rb 4p. A shell may have gaps between its marks, so its centre is a mean and needn't be a level. Weight in a distant band can pull a mark far out, and the centre too.", "The U lowers the filled states of the shell that it acts on and raises the empty ones, so these figures depend on its size.", "The shares of the highest filled and the lowest empty state are means over any states that are degenerate with them. Those within 0.3 eV can differ, since a flatter band nearby can outweigh that state.", "The rest of the states lies in shells that aren't named, such as most elements' outer s, or in no orbital, as between the atoms. Most metals' empty p shells aren't projected on, so their neighbours' counts and shares take in part of that weight.", "The d shell of Ce is wide enough to take in part of the neighbours' states, so its weight in the filled states can be too high.", "These states are calculated without spin–orbit coupling, which would split Ce 4f and Rb 4p.", "The remaining notes are on the crystal's structure and ground state.", "In our tests on five chlorides and bromides, the gap in r²SCAN with a U was up to 1.5 eV too narrow. We have tested no fluoride, whose gap may be several eV too narrow.", "r²SCAN+U can choose the wrong magnetic order, or give one to a crystal that really has none."], "caution": "The crystal's structure or ground state is in some doubt; see the notes after the results.", "structure": {"cell": {"a": 7.186, "c": 19.281}, "sites": [["Rb", "6c", 0, 0, 0.3934], ["Ce", "3a", 0, 0, 0], ["Cu", "9d", 0.5, 0, 0.5], ["F", "18h", 0.1297, 0.8703, 0.1563], ["F", "18h", 0.1594, 0.8406, 0.9516]], "relaxed_in": "r²SCAN+U (U = 3 eV on Cu)", "starting_structure": "a calculated one from the Alexandria database"}, "values": {"filled_shells": {"Rb 4p": {"electrons_per_atom": 6.0, "centre_eV": -8.33, "lower_mark_eV": -8.4, "upper_mark_eV": -8.2}, "Ce 5d": {"electrons_per_atom": 1.1, "centre_eV": -3.52, "lower_mark_eV": -4.2, "upper_mark_eV": -2.4}, "Ce 4f": {"electrons_per_atom": 0.8, "centre_eV": -2.29, "lower_mark_eV": -3.2, "upper_mark_eV": -0.9}, "Cu 3d": {"electrons_per_atom": 9.1, "centre_eV": -2.63, "lower_mark_eV": -5.1, "upper_mark_eV": -0.7}, "F 2p": {"electrons_per_atom": 5.6, "centre_eV": -2.76, "lower_mark_eV": -4.7, "upper_mark_eV": -1.3}}, "shares_within_0.3_eV_of_the_valence_band_top_percent": {"Cu 3d": 59, "F 2p": 36, "Ce 4f": 2, "the rest": 3}, "shares_within_0.3_eV_of_the_conduction_band_bottom_percent": {"Ce 4f": 97, "F 2p": 3}, "shares_of_the_highest_filled_state_percent": {"Cu 3d": 57, "F 2p": 39, "Ce 5d": 1, "the rest": 3}, "shares_of_the_lowest_empty_state_percent": {"Ce 4f": 99, "F 2p": 1}, "other_spins_edge_below_the_valence_band_top_eV": 0.09, "other_spins_edge_above_the_conduction_band_bottom_eV": 0.0, "top_and_bottom_have_opposite_spins": false}, "ground_state": {"method": "r²SCAN+U", "program": "our DFT code", "energy_above_hull_meV_per_atom": 51, "magnetic_order": "ferrimagnetic"}, "notes_on_the_results": {"notes": ["The highest energy at which Rb 4p holds most of the states is −8.19 eV, and the next band begins 1.50 eV above that.", "The remaining notes are on the crystal's structure and ground state.", "In its magnetic order, a distortion shifts atoms by up to 0.02 Å, which is averaged out in the structure that is given.", "The electrons with a U may settle in several states, and this is the lowest that a search found in this cell."]}, "run_times": {"this_property": ["Our DFT code, r²SCAN+U single point with density of states (18 atoms, 5×5×5 k-mesh, 10×10×10 k-mesh for the density of states, spin-polarised): 2.0 min on 16 vCPUs (Intel Xeon)."]}}